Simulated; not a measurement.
{"formula": "InTe", "space_group": "P-6m2", "property": "one free layer's structure and bands, and the energy to peel it off the crystal", "method": {"name": "r²SCAN+rVV10, with HSE06 for the gap that is marked so", "program": "dft", "known_error": "In our tests its exfoliation energies lay within the wide scatter of measurements for three crystals and 35% under the one measurement for a fourth, the gaps of 11 monolayers were on average a fifth narrower than tunnelling spectra give on a substrate (which itself narrows them), and the ionisation energies of three dichalcogenides were within 0.15 eV of the usual values on a substrate, so that with the narrow gaps their affinities came out 0.4 to 0.6 eV too large, while wide-gap BN's ionisation energy was 1.5 eV too small. Those tests were all without HSE06."}, "notes": ["The layer's other figures leave out spin–orbit coupling.", "The shortest contact between the crystal's layers is Te–Te.", "The layer was relaxed with about 14 Å of vacuum between its images, keeping its symmetry, and wasn't tested for distortions or unstable vibrations. Its cell is converged to about 0.3% by its stress, with any steps made between relaxations in fixed cells.", "The space group and the ground state are the bulk crystal's, as are the sizes of the errors in the later notes, though their warnings about the method hold for the layer too.", "The remaining notes are on the crystal's structure and ground state.", "Without spin–orbit coupling, a narrow gap in r²SCAN+rVV10 of a compound of Sb, Te, Hg or Tl can be too wide as well as too narrow."], "caution": "Some of these results are doubtful; see the notes after them.", "structure": {"free_layer": {"layer_group_in_its_standard_setting": "p-6m2", "cell": {"a": 4.3, "b": 4.3, "gamma": 120.0}, "columns": ["element", "x", "y", "height_Å"], "atoms": [["In", 0.6667, 0.3333, -1.389], ["In", 0.6667, 0.3333, 1.389], ["Te", 0.0, 0.0, -2.774], ["Te", 0.0, 0.0, 2.774]], "relaxed_in": "r²SCAN+rVV10"}, "bulk_crystal": {"cell": {"a": 4.312, "c": 17.774}, "sites": [["In", "2g", 0, 0, 0.0782], ["In", "2h", "1/3", "2/3", 0.4218], ["Te", "2g", 0, 0, 0.3443], ["Te", "2i", "2/3", "1/3", 0.1558]], "relaxed_in": "r²SCAN+rVV10", "starting_structure": "a guess, made by putting other elements into another crystal's structure, and relaxing or resizing it with learned potentials"}}, "values": {"exfoliation_energy_meV_per_Å2": 14.6, "exfoliation_energy_meV_per_atom": 59, "layer_band_gap_eV": 1.97, "layer_gap_is_direct": false, "layer_least_direct_gap_eV": 2.08, "layer_valence_top_at": "a point 0.2 of the way from Γ to M", "layer_conduction_bottom_at": "M", "layer_band_gap_hse06_eV": 2.33, "layer_band_gap_with_spin_orbit_eV": 1.81, "layer_ionisation_energy_eV": 5.7, "layer_electron_affinity_eV": 3.73, "layer_magnetic_order": "none", "layer_thickness_between_outermost_nuclei_Å": 5.55, "layer_strain_when_freed_percent": -0.3, "layer_spacing_in_the_crystal_Å": 8.89, "shortest_contact_between_layers_Å": 4.17}, "ground_state": {"method": "r²SCAN+rVV10", "program": "dft", "energy_above_hull_meV_per_atom": 0, "magnetic_order": "none"}, "notes_on_the_results": {"notes": ["Where the edges lie is less sure than the gap, since other valleys may come close.", "In HSE06, by the DFT code, at the same positions and without spin–orbit coupling, the layer's gap is 2.33 eV, direct or nearly so. The crystal's gap in HSE06 is 1.02 eV.", "In the DFT code's r²SCAN+rVV10, the layer's gap is 1.81 eV with spin–orbit coupling and 1.97 eV without."]}, "run_times": {"this_property": ["r²SCAN+rVV10 single point, 5 runs: from 7 s (4 atoms, 49 k-points, cell with vacuum) to 12 s (8 atoms, 147 k-points) on 4 vCPUs (AMD EPYC), summing to 42 s.", "r²SCAN+rVV10 single point (8 atoms, 147 k-points): 13 s on 16 vCPUs (AMD EPYC).", "r²SCAN+rVV10 relaxation in a fixed cell, 6 runs (4 atoms, 49 k-points, cell with vacuum): from 8 s (2 steps) to 12 s (4 steps) on 4 vCPUs (AMD EPYC), summing to 61 s.", "r²SCAN+rVV10 single point with band energies, 4 runs (4 atoms, 36 k-points, cell with vacuum): from 10 s (bands at 47 k-points) to 16 s (bands at 44 k-points) on 4 vCPUs (AMD EPYC), summing to 56 s.", "HSE06 single point with band energies, 2 runs: 18 s (4 atoms, 54 k-points, bands at 3 k-points, cell with vacuum) and 74 s (8 atoms, 98 k-points, bands at 2 k-points) on 16 vCPUs (AMD EPYC).", "r²SCAN+rVV10+SOC single point with band energies (4 atoms, 25 k-points, bands at 11 k-points, cell with vacuum): 18 s on 4 vCPUs (AMD EPYC).", "r²SCAN+rVV10+SOC single point with band energies (4 atoms, 25 k-points, with a search for the band edges over many further k-points, cell with vacuum): 8 s on 16 vCPUs (AMD EPYC).", "Together these used 42 vCPU-minutes."]}}